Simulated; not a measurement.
{"formula": "YSc2Pt3", "space_group": "P4/mmm", "property": "orbital make-up of the electronic states", "method": {"name": "r²SCAN, with Löwdin's projections of the states", "program": "our DFT code", "known_error": "In our tests on 61 crystals, our DFT code and VASP agreed within 0.05 eV on a centre and 1 point on a share nine times in ten, but another choice of orbitals often changes a share by 10 to 60% of itself, and typically moves a centre by 0.1 eV, or by 0.3 for an early metal's d and 0.7 for a metal's p."}, "notes": ["Our DFT code projects the states on free atoms' orbitals, made orthogonal by Löwdin's method, and our own script averages over energy, so counts and shares are approximate.", "A shell's centre is the mean energy of the middle 80% of its filled states, over all its element's atoms, and its marks are the means around their 10% and 90% points. Its count includes its share of the bonds, so a formally empty shell has one too.", "Energies are from the Fermi level, and states are counted down to −12 eV, or −17 for Y 4d and Sc 3d. A shell may have gaps between its marks, so its centre is a mean and needn't be a level. Weight in a distant band can pull a mark far out, and the centre too.", "Densities of states are of both spins, and are converged to about 5%, except beside narrow peaks and in dips. Those at the Fermi level are averaged over about 0.1 eV, so beside a steep edge they take in its tail.", "The rest of the states lies in shells that aren't named, such as most elements' outer s, or in no orbital, as between the atoms. Most metals' empty p shells aren't projected on, so their neighbours' counts and shares take in part of that weight.", "The d shells of Y and Sc are wide enough to take in part of the neighbours' states, so their weight in the filled states and at the Fermi level can be too high.", "These states are calculated without spin–orbit coupling, which would split Pt 5d."], "structure": {"cell": {"a": 3.335, "c": 10.146}, "sites": [["Y", "1a", 0, 0, 0], ["Sc", "2g", 0, 0, 0.3403], ["Pt", "1d", 0.5, 0.5, 0.5], ["Pt", "2h", 0.5, 0.5, 0.1902]], "relaxed_in": "r²SCAN", "starting_structure": "a calculated one from the Alexandria database"}, "values": {"filled_shells": {"Y 4d": {"electrons_per_atom": 2.1, "centre_eV": -2.96, "lower_mark_eV": -5.2, "upper_mark_eV": -0.4}, "Sc 3d": {"electrons_per_atom": 1.8, "centre_eV": -3.06, "lower_mark_eV": -5.2, "upper_mark_eV": -0.4}, "Pt 5d": {"electrons_per_atom": 9.0, "centre_eV": -3.68, "lower_mark_eV": -4.8, "upper_mark_eV": -2.2}}, "states_at_the_fermi_level_per_eV_per_atom": 0.57, "mean_states_per_eV_per_atom_in_ranges_from_the_fermi_level": {"−1.5 to 0 eV": 0.42, "−0.3 to 0 eV": 0.54, "0 to 0.3 eV": 0.62, "0 to 1.5 eV": 0.85}, "shares_at_the_fermi_level_percent": {"Sc 3d": 33, "Pt 5d": 20, "Y 4d": 18, "the rest": 29}, "states_at_the_fermi_level_per_eV_per_atom_of_its_element": {"Y 4d": 0.61, "Sc 3d": 0.56, "Pt 5d": 0.23}}, "ground_state": {"method": "r²SCAN", "program": "our DFT code", "energy_above_hull_meV_per_atom": 44, "magnetic_order": "none"}, "notes_on_the_results": {"notes": ["Within 1.5 eV of the Fermi level the density of states, per eV and atom and averaged over about 0.1 eV, is highest (1.49) at the upper end of that range. Within 1.5 eV of the Fermi level it is lowest (0.26) at −1.10 eV."]}, "run_times": {"this_property": ["Our DFT code, r²SCAN single point with density of states (6 atoms, 484 k-points, 2,800-point k-mesh for the density of states): 28 s on 4 vCPUs (AMD EPYC)."]}}